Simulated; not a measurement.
{"formula": "SnP2O6", "space_group": "P2_1/c", "property": "refractive index and optical absorption", "method": {"name": "r²SCAN+rVV10 by independent particles, moved to HSE06's gap, without excitons, local fields, phonons or spin–orbit coupling", "program": "dft", "known_error": "In our tests on 54 crystals with direct gaps over 1.2 eV, it missed the refractive index measured below the gap by 3% on average, while Abbe numbers were about a quarter too high, and absorption near the edge was often only half the measured."}, "notes": ["Local fields would lower the index and the absorption most for light polarised perpendicular to its layers. In our tests on four layered semiconductors, that index less the one within the layers was 0.2 to 0.6 too high, so a large birefringence may be half the real one, and a small one many times too small or of the wrong sign.", "Coordinates of k are in the reciprocal axes of the conventional cell.", "The remaining notes are on the crystal's structure and ground state.", "The gap in r²SCAN+rVV10 is typically 20 to 30% too narrow, by our tests."], "structure": {"cell": {"a": 5.459, "b": 12.865, "c": 7.387, "beta": 93.21}, "sites": [["Sn", "4e", 0.1204, 0.0637, 0.2295], ["P", "4e", 0.37, 0.6412, 0.9828], ["P", "4e", 0.4668, 0.6463, 0.6013], ["O", "4e", 0.1405, 0.5857, 0.9231], ["O", "4e", 0.2989, 0.555, 0.5744], ["O", "4e", 0.2986, 0.1521, -0.0101], ["O", "4e", 0.2963, 0.7445, 0.5445], ["O", "4e", 0.4717, 0.0935, 0.3673], ["O", "4e", 0.466, 0.162, 0.6865]], "relaxed_in": "r²SCAN+rVV10", "starting_structure": "a calculated one from the Alexandria database"}, "values": {"refractive_index_at_long_wavelengths": 1.73, "electronic_permittivity": 2.98, "refractive_index_at_589_nm": 1.75, "refractive_index_at_589_nm_by_polarisation": {"along b": 1.75, "at 11° from a": 1.75, "at 15° from c": 1.76}, "birefringence_at_long_wavelengths": 0.012, "birefringence_at_589_nm": 0.013, "abbe_number": 38, "onset_of_direct_absorption_at_1_per_μm_eV": 5.68, "onset_above_band_gap_eV": 0.14, "onset_of_direct_absorption_at_10_per_μm_eV": 5.81, "direct_absorption_at_589_nm_per_μm": 0, "efficiency_of_an_ideal_solar_cell_0.5_μm_thick_by_direct_absorption_percent": 0.0}, "ground_state": {"method": "r²SCAN+rVV10", "program": "dft", "energy_above_hull_meV_per_atom": 21, "magnetic_order": "none"}, "notes_on_the_results": {"notes": ["Every transition is moved up by 0.81 eV, which makes the least direct gap 5.68 eV, as in HSE06. The band gap in HSE06 is 5.54 eV, and without phonons nothing is absorbed between the two.", "The transition across r²SCAN+rVV10's least direct gap, at a point near k = (0.03, 0.04, 0.27), is weak: its Kane energy 2|p|²/m is 0.68 eV, as a mean over polarisations. That is summed over the 2 transitions within about 0.03 eV of the lowest. The first transition at that point whose mean Kane energy is 1 eV or more lies 0.22 eV higher.", "Some polarisation reaches 1 per μm at 5.68 eV, and at 5.76 eV all of them do, a spread of 0.08 eV. The first polarisation lies nearly perpendicular to the ab plane and the last at 13° from a, 85° apart.", "Up to 13 eV, the mean ε₂, smoothed by 0.1 eV, has 5 peaks, of which the lowest in energy and the most prominent are 2.9 at 6.0 eV, 2.8 at 7.0 eV, 3.1 at 7.9 eV and 3.2 at 11.7 eV.", "The onsets share the error of HSE06's gap. In our tests on crystals other than halides to which it gave 4 to 6 eV, HSE06 missed 14 measured band gaps by 0.4 eV on average, nearly always too narrow, and 28 edges of absorption by as much, either way."]}, "run_times": {"this_property": ["HSE06 single point with band energies (36 atoms, 12 k-points, bands at 9 k-points): 38 s on 16 vCPUs (AMD EPYC).", "r²SCAN+rVV10 single point with independent-particle optics (36 atoms, 40 k-points, 230 bands, k·p interpolation between the k-points): 49 s on 16 vCPUs (AMD EPYC).", "r²SCAN+rVV10 single point with independent-particle optics (36 atoms, 40 k-points, 1 k-point for the optics, 69 empty bands): 25 s on 16 vCPUs (AMD EPYC).", "Together these used 30 vCPU-minutes."]}}